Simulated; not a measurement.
{"material": "amorphous Al₀.₆Ta₀.₄O₁.₉ on monolayer MoS₂", "family": "amorphous insulators on monolayer channels", "design": {"channel": "MoS2", "host": "Al", "guest": "Ta", "share": 0.4, "nitrogen": 0}, "what": "one periodic stack of amorphous Al₀.₆Ta₀.₄O₁.₉ and monolayer MoS₂, with two interfaces", "formula": "Al24Mo12Ta16H8O80S24", "method": "A stack is periodic, with one perfect trigonal prismatic sheet of 12 formula units between the two faces of a film of the insulator. The film was melted and quenched alone by the learned potential PET-MAD, with every mass set to 25 u, and four hydrogens on each face, which extra anions balance (two H₂O in an oxide). Restraints kept it within 21 Å, the anions apart, and each hydrogen on an anion near its face. That potential, with D3's dispersion, laid the sheet on the film and set the stack's height. Then r²SCAN+rVV10 relaxed its atoms for up to about eight steps at Γ, and r²SCAN at one other k-point lined up the sheet and the film's middle by the potentials at their atoms. The insulator's edges are medians over 6 cells of the glass alone, which PET-MAD quenched and r²SCAN relaxed. They are from PBE0 with 1/ε∞ of exact exchange, in one snapshot of PET-MAD's zero-point and 300 K vibrations. The sheet is cut from the 2H crystal, as r²SCAN+rVV10 relaxes that. Its edges are the free sheet's in HSE06, each moved as spin–orbit coupling moves r²SCAN's. The code is our DFT code, but for the crystal, the spin–orbit shifts and the glass's ε∞, which are VASP's.", "check_against_measurements": {"summary": "This method failed its check, against 20 barriers for holes by photoemission on MoS₂ and WS₂ of one or more layers. A change of insulator was 1.31 eV off (root mean square), where 0.5 was allowed and predicting no change gives 1.28. The values were 1.0 eV off, and the worst, one each of TiO₂ and ZnO, 2.5 eV. Three changes of channel on silica were 0.95 eV off, against 0.57. Six conduction edges by internal photoemission were from 0.4 eV too low to 1.4 eV too high. These figures are from before hydrogen was tethered to the anions in the melt. The channel's gap, which the barrier for electrons subtracts, is unchecked, as are the density, the permittivity and the bonds.", "properties": {}}, "caveats": ["The barriers rest on the dipoles of the film's faces, which the potential and the assumed amount of hydrogen set, and the standard errors leave that out. The potential feels no long-range field, and nothing keeps a film unpolarised. So a stack's barriers are for the film's middle, between faces whose own can differ by 2 eV. An insulator that is grown on a sheet may meet it quite differently, and its screening of the sheet's gap isn't included.", "A stack has a gap if r²SCAN gives it over 0.3 eV at its one k-point. The others are averaged in, and the mean is unsound if they are the majority.", "By our own rule, a cell is partly crystallised if its cations' strongest Bragg peak is over half a perfect crystal's. Glassy ones have 0.15 to 0.4 of it, and some lie between.", "The hybrid's gaps of these glasses can miss those of real films by about 2 eV either way. Silica's is 9.9 eV against a measured 8.9 (Afanas'ev and Stesmans, 2000).", "The quick quench leaves defects in some films, such as molecules of water, or silicon with under four anions."], "against_photoemission": "This very pair wasn't compared. In the check's Al₂O₃ on monolayer MoS₂, the insulator's conduction edge over the channel's valence edge is 0.31 eV above one group's measured value, and the barrier for holes is 0.61 eV below one group's measured value. In the check's Al₂O₃ on multilayer MoS₂, the barrier for holes is within 0.1 eV of the median of 2 series of measurements (whose values span 0.0 eV). In the check's Al₀.₇₁Hf₀.₂₉O₁.₆₅ on multilayer MoS₂, the barrier for holes is 0.25 eV below one group's measured value. This design may miss by another amount.", "this_stack": {"electron_barrier_ev": 1.388, "hole_barrier_ev": 3.011, "r2scan_gap_at_one_k_point_ev": 2.135}, "mean_of_all_stacks": {"electron_barrier_ev": 1.763, "hole_barrier_ev": 2.636, "percent_with_a_gap": 100.0}, "partly_crystallised": false, "strongest_bragg_peak_of_the_cations": 0.237, "closest_pair_across_without_hydrogen": {"atoms": "S–O", "angstrom": 3.12}, "hydrogens_on_no_anion": 0, "quench_ps": 13.8, "structure_from_learned_potential": {"lattice_angstrom": [[11.0, 0.0, 0.0], [-5.5, 9.526, 0.0], [0.0, 0.0, 25.465]], "sites_fractional": [["Mo", 0.1674, 0.6848, 0.0579], ["S", 0.833, 0.351, 0.9967], ["S", 0.8331, 0.3513, 0.119], ["Mo", 0.3333, 0.0171, 0.0575], ["S", 0.001, 0.6846, 0.9967], ["S", 0.0008, 0.6852, 0.1188], ["Mo", 0.1676, 0.1849, 0.0575], ["S", 0.8338, 0.8517, 0.9968], ["S", 0.8339, 0.8521, 0.1186], ["Mo", 0.3337, 0.5181, 0.0576], ["S", 0.0001, 0.1864, 0.9973], ["S", 0.001, 0.1854, 0.1185], ["Mo", 0.4988, 0.8503, 0.0577], ["S", 0.167, 0.5182, 0.9967], ["S", 0.1676, 0.5186, 0.1189], ["Mo", 0.4991, 0.3506, 0.0576], ["S", 0.1674, 0.0181, 0.9964], ["S", 0.168, 0.0183, 0.1185], ["Mo", 0.6664, 0.6859, 0.0574], ["S", 0.3337, 0.3518, 0.9964], ["S", 0.3332, 0.3519, 0.1187], ["Mo", 0.8334, 0.0182, 0.0579], ["S", 0.4996, 0.6842, 0.9965], ["S", 0.4998, 0.6847, 0.1187], ["Mo", 0.6659, 0.1844, 0.0578], ["S", 0.3326, 0.8505, 0.9966], ["S", 0.333, 0.8516, 0.1191], ["Mo", 0.8343, 0.5181, 0.0576], ["S", 0.4999, 0.1848, 0.9967], ["S", 0.4985, 0.1833, 0.1187], ["Mo", 0.0008, 0.8516, 0.0577], ["S", 0.6669, 0.5182, 0.9969], ["S", 0.6672, 0.5202, 0.1175], ["Mo", 0.0002, 0.3521, 0.0579], ["S", 0.666, 0.0177, 0.9968], ["S", 0.6661, 0.0177, 0.1188], ["O", 0.1161, 0.351, 0.6394], ["Ta", 0.6461, 0.4695, 0.7759], ["Al", 0.5063, 0.453, 0.5291], ["O", 0.8662, 0.8798, 0.7188], ["O", 0.4633, 0.7395, 0.7462], ["O", 0.2613, 0.0856, 0.5232], ["O", 0.4771, 0.318, 0.8035], ["O", 0.379, 0.8214, 0.6393], ["O", 0.8326, 0.824, 0.6252], ["O", 0.6495, 0.873, 0.6848], ["Ta", 0.4822, 0.8957, 0.7027], ["O", 0.9871, 0.0623, 0.8858], ["Al", 0.7494, 0.6094, 0.3754], ["O", 0.5653, 0.1665, 0.549], ["O", 0.661, 0.3136, 0.4139], ["Al", 0.9268, 0.5023, 0.6176], ["Ta", 0.2135, 0.2217, 0.4976], ["O", 0.2117, 0.6767, 0.2915], ["O", 0.5458, 0.0016, 0.7726], ["Al", 0.1295, 0.4214, 0.5778], ["Al", 0.8916, 0.4249, 0.7327], ["Al", 0.6531, 0.2543, 0.6803], ["O", 0.3809, 0.962, 0.3456], ["O", 0.162, 0.1834, 0.4293], ["Ta", 0.0705, 0.4982, 0.3089], ["O", 0.9366, 0.5999, 0.7319], ["O", 0.7689, 0.1211, 0.5049], ["Al", 0.269, 0.2406, 0.3696], ["O", 0.2809, 0.8495, 0.7254], ["Ta", 0.7177, 0.8954, 0.3689], ["Al", 0.0358, 0.239, 0.7411], ["Al", 0.9215, 0.9375, 0.7862], ["O", 0.8351, 0.7992, 0.3779], ["O", 0.0048, 0.0314, 0.518], ["O", 0.6238, 0.2311, 0.3104], ["O", 0.1402, 0.6547, 0.4683], ["Ta", 0.2035, 0.8183, 0.6356], ["Ta", 0.552, 0.9966, 0.8434], ["O", 0.591, 0.079, 0.676], ["Ta", 0.0674, 0.894, 0.5149], ["O", 0.0974, 0.3482, 0.287], ["O", 0.4115, 0.2161, 0.3903], ["Ta", 0.69, 0.2615, 0.4846], ["Al", 0.237, 0.8527, 0.3023], ["O", 0.8801, 0.0229, 0.3249], ["Al", 0.5279, 0.3634, 0.4296], ["O", 0.2162, 0.2975, 0.7493], ["Al", 0.8708, 0.7311, 0.6771], ["Al", 0.4565, 0.5712, 0.3843], ["O", 0.3832, 0.2622, 0.2389], ["O", 0.861, 0.1485, 0.2324], ["O", 0.0856, 0.8113, 0.3348], ["O", 0.836, 0.5956, 0.6221], ["O", 0.7379, 0.0858, 0.863], ["O", 0.0152, 0.388, 0.7584], ["O", 0.3347, 0.4162, 0.3577], ["O", 0.097, 0.8881, 0.4455], ["Al", 0.1051, 0.4796, 0.8214], ["Al", 0.2319, 0.0971, 0.2548], ["O", 0.4653, 0.0971, 0.8652], ["O", 0.3085, 0.0306, 0.629], ["Al", 0.9825, 0.5364, 0.4349], ["Al", 0.9137, 0.1235, 0.536], ["O", 0.1205, 0.6476, 0.8091], ["Ta", 0.0032, 0.1481, 0.2752], ["O", 0.0371, 0.4788, 0.3799], ["Ta", 0.3314, 0.3786, 0.806], ["O", 0.963, 0.1144, 0.7928], ["O", 0.6023, 0.3799, 0.4978], ["Al", 0.7245, 0.4018, 0.2855], ["Al", 0.9222, 0.1643, 0.8563], ["Ta", 0.6382, 0.7438, 0.7456], ["O", 0.4497, 0.8097, 0.8654], ["O", 0.9033, 0.4513, 0.2765], ["O", 0.9104, 0.1418, 0.6934], ["O", 0.8453, 0.3525, 0.6665], ["O", 0.706, 0.6181, 0.7155], ["O", 0.5912, 0.5389, 0.4107], ["O", 0.3869, 0.3821, 0.4739], ["O", 0.1532, 0.8252, 0.565], ["O", 0.7378, 0.8371, 0.8045], ["O", 0.7041, 0.34, 0.743], ["O", 0.2468, 0.2519, 0.8602], ["Ta", 0.4289, 0.1813, 0.5879], ["Ta", 0.5406, 0.1172, 0.3679], ["O", 0.7125, 0.5305, 0.3164], ["O", 0.0894, 0.2825, 0.5289], ["O", 0.7635, 0.5434, 0.8271], ["O", 0.2718, 0.5593, 0.5472], ["O", 0.078, 0.0862, 0.2239], ["O", 0.8911, 0.7423, 0.5253], ["Al", 0.8291, 0.9683, 0.6597], ["O", 0.0989, 0.6195, 0.6357], ["O", 0.634, 0.3632, 0.2229], ["O", 0.0432, 0.8755, 0.7929], ["O", 0.0616, 0.8206, 0.6824], ["O", 0.5521, 0.296, 0.6411], ["Ta", 0.3115, 0.6762, 0.4895], ["O", 0.8755, 0.4011, 0.479], ["O", 0.9474, 0.3808, 0.5792], ["O", 0.4606, 0.85, 0.5087], ["Al", 0.6174, 0.9694, 0.4783], ["O", 0.8603, 0.0873, 0.6018], ["O", 0.2787, 0.5117, 0.825], ["O", 0.6055, 0.6077, 0.5585], ["O", 0.8973, 0.6222, 0.4102], ["Al", 0.775, 0.6865, 0.5781], ["O", 0.2599, 0.9602, 0.2496], ["O", 0.374, 0.3167, 0.5687], ["O", 0.5212, 0.5556, 0.7813], ["O", 0.6965, 0.8957, 0.4415], ["O", 0.3803, 0.622, 0.4353], ["O", 0.1732, 0.1449, 0.3146], ["O", 0.002, 0.343, 0.8622], ["O", 0.653, 0.0266, 0.3594], ["O", 0.5657, 0.0801, 0.4469], ["Al", 0.9336, 0.2524, 0.6374], ["Al", 0.9996, 0.8046, 0.3891], ["Ta", 0.101, 0.7621, 0.7601], ["O", 0.5645, 0.7282, 0.3481], ["H", 0.5184, 0.3114, 0.2288], ["H", 0.6597, 0.4366, 0.1971], ["H", 0.3797, 0.3404, 0.2544], ["H", 0.7847, 0.1632, 0.2419], ["H", 0.9568, 0.0164, 0.9192], ["H", 0.4597, 0.1745, 0.8485], ["H", 0.157, 0.1768, 0.8757], ["H", 0.4005, 0.7157, 0.8502]]}, "structure_after_r2scan": {"lattice_angstrom": [[11.0, 0.0, 0.0], [-5.5, 9.526, 0.0], [0.0, 0.0, 25.465]], "sites_fractional": [["Mo", 0.1384, 0.7015, 0.0449], ["S", 0.8049, 0.3681, 0.9832], ["S", 0.8053, 0.3679, 0.1061], ["Mo", 0.305, 0.0346, 0.045], ["S", 0.9718, 0.7013, 0.9834], ["S", 0.9718, 0.7015, 0.1062], ["Mo", 0.1381, 0.2011, 0.0449], ["S", 0.8048, 0.8677, 0.9835], ["S", 0.8054, 0.8689, 0.1061], ["Mo", 0.3047, 0.5345, 0.0452], ["S", 0.9714, 0.2011, 0.9833], ["S", 0.9713, 0.2011, 0.1061], ["Mo", 0.471, 0.8676, 0.0447], ["S", 0.1388, 0.535, 0.9835], ["S", 0.1376, 0.5343, 0.1063], ["Mo", 0.4711, 0.368, 0.0455], ["S", 0.1389, 0.0348, 0.9834], ["S", 0.1385, 0.0344, 0.1062], ["Mo", 0.6382, 0.7015, 0.0451], ["S", 0.3052, 0.3684, 0.9839], ["S", 0.3039, 0.3675, 0.1067], ["Mo", 0.8048, 0.0348, 0.0446], ["S", 0.4712, 0.7003, 0.9839], ["S", 0.4716, 0.7017, 0.1064], ["Mo", 0.6381, 0.2017, 0.0448], ["S", 0.3047, 0.8681, 0.9834], ["S", 0.305, 0.8679, 0.1063], ["Mo", 0.8053, 0.5346, 0.0448], ["S", 0.4713, 0.2027, 0.9842], ["S", 0.4713, 0.2007, 0.1065], ["Mo", 0.972, 0.8681, 0.0448], ["S", 0.6376, 0.5342, 0.9838], ["S", 0.6389, 0.535, 0.1064], ["Mo", 0.9715, 0.3679, 0.0446], ["S", 0.637, 0.0343, 0.9831], ["S", 0.6381, 0.0346, 0.1059], ["O", 0.1047, 0.3314, 0.6542], ["Ta", 0.6631, 0.4774, 0.7814], ["Al", 0.5127, 0.4461, 0.5345], ["O", 0.8767, 0.8787, 0.7232], ["O", 0.4818, 0.7529, 0.7536], ["O", 0.2712, 0.0776, 0.5281], ["O", 0.4915, 0.3276, 0.808], ["O", 0.3904, 0.8151, 0.6424], ["O", 0.8411, 0.8184, 0.6294], ["O", 0.6563, 0.8675, 0.6873], ["Ta", 0.4943, 0.896, 0.7057], ["O", 0.9726, 0.0301, 0.8671], ["Al", 0.7557, 0.5968, 0.3813], ["O", 0.5797, 0.1601, 0.5561], ["O", 0.6669, 0.3043, 0.4201], ["Al", 0.9348, 0.4974, 0.6219], ["Ta", 0.2224, 0.2142, 0.5045], ["O", 0.2163, 0.6681, 0.2962], ["O", 0.5341, 0.0086, 0.773], ["Al", 0.1381, 0.4083, 0.5904], ["Al", 0.9005, 0.4285, 0.7363], ["Al", 0.6556, 0.2518, 0.6874], ["O", 0.3847, 0.9512, 0.3511], ["O", 0.1682, 0.1772, 0.4361], ["Ta", 0.0754, 0.4894, 0.3137], ["O", 0.9391, 0.6031, 0.7344], ["O", 0.7778, 0.1124, 0.5087], ["Al", 0.2736, 0.2313, 0.3756], ["O", 0.2873, 0.8433, 0.7247], ["Ta", 0.7249, 0.8859, 0.3749], ["Al", 0.0664, 0.2617, 0.7271], ["Al", 0.9443, 0.9558, 0.7929], ["O", 0.8399, 0.7864, 0.3836], ["O", 0.0136, 0.0218, 0.5224], ["O", 0.6258, 0.2206, 0.3164], ["O", 0.149, 0.642, 0.4756], ["Ta", 0.2145, 0.8112, 0.6399], ["Ta", 0.5671, 0.0124, 0.843], ["O", 0.6063, 0.0799, 0.6778], ["Ta", 0.0768, 0.8846, 0.5188], ["O", 0.1021, 0.339, 0.2922], ["O", 0.4149, 0.2044, 0.3971], ["Ta", 0.6979, 0.2521, 0.4901], ["Al", 0.2419, 0.8439, 0.3067], ["O", 0.8883, 0.0144, 0.3322], ["Al", 0.5325, 0.3521, 0.4357], ["O", 0.2484, 0.3245, 0.7452], ["Al", 0.8793, 0.7265, 0.6822], ["Al", 0.4639, 0.5622, 0.3919], ["O", 0.3879, 0.2558, 0.2405], ["O", 0.8589, 0.1323, 0.2405], ["O", 0.0905, 0.8005, 0.3396], ["O", 0.8442, 0.5901, 0.6255], ["O", 0.7586, 0.0997, 0.8498], ["O", 0.0335, 0.3993, 0.7564], ["O", 0.34, 0.4078, 0.3658], ["O", 0.1067, 0.8802, 0.4493], ["Al", 0.1196, 0.4847, 0.8206], ["Al", 0.2384, 0.0917, 0.2597], ["O", 0.4923, 0.1202, 0.8688], ["O", 0.3195, 0.0238, 0.6324], ["Al", 0.9921, 0.5272, 0.4405], ["Al", 0.9218, 0.1126, 0.5401], ["O", 0.127, 0.6493, 0.8105], ["Ta", 0.0072, 0.1392, 0.2803], ["O", 0.0441, 0.4694, 0.3852], ["Ta", 0.3464, 0.3902, 0.8061], ["O", 0.0015, 0.1385, 0.7837], ["O", 0.6051, 0.3668, 0.5047], ["Al", 0.7279, 0.39, 0.2899], ["Al", 0.9428, 0.1734, 0.8452], ["Ta", 0.6555, 0.751, 0.7507], ["O", 0.4665, 0.8284, 0.8682], ["O", 0.9072, 0.4421, 0.2824], ["O", 0.8992, 0.1329, 0.6967], ["O", 0.8455, 0.3512, 0.6706], ["O", 0.7128, 0.6171, 0.719], ["O", 0.5987, 0.5287, 0.4173], ["O", 0.394, 0.3741, 0.4795], ["O", 0.1629, 0.8162, 0.5689], ["O", 0.7551, 0.8485, 0.8081], ["O", 0.7139, 0.3403, 0.7493], ["O", 0.2482, 0.255, 0.8575], ["Ta", 0.4394, 0.1756, 0.5923], ["Ta", 0.5441, 0.1057, 0.3735], ["O", 0.7155, 0.5166, 0.3226], ["O", 0.0992, 0.2702, 0.5408], ["O", 0.7807, 0.5522, 0.8326], ["O", 0.278, 0.5447, 0.5574], ["O", 0.0857, 0.0822, 0.229], ["O", 0.9001, 0.7348, 0.5293], ["Al", 0.8362, 0.9625, 0.6641], ["O", 0.1078, 0.6105, 0.6404], ["O", 0.6381, 0.3514, 0.2272], ["O", 0.0615, 0.8845, 0.7942], ["O", 0.0709, 0.8182, 0.6842], ["O", 0.5553, 0.2917, 0.6467], ["Ta", 0.3185, 0.6621, 0.4989], ["O", 0.8832, 0.3931, 0.4849], ["O", 0.9566, 0.3699, 0.5864], ["O", 0.4673, 0.839, 0.5151], ["Al", 0.6233, 0.9589, 0.4837], ["O", 0.8622, 0.075, 0.6046], ["O", 0.2941, 0.5218, 0.826], ["O", 0.6141, 0.6025, 0.5623], ["O", 0.9057, 0.6126, 0.4159], ["Al", 0.7839, 0.682, 0.5824], ["O", 0.2684, 0.9559, 0.2554], ["O", 0.3791, 0.3096, 0.5741], ["O", 0.54, 0.5663, 0.7876], ["O", 0.7051, 0.8866, 0.4476], ["O", 0.389, 0.6095, 0.4449], ["O", 0.1806, 0.1365, 0.3203], ["O", 0.0178, 0.347, 0.8611], ["O", 0.6569, 0.0152, 0.3659], ["O", 0.5706, 0.0699, 0.4531], ["Al", 0.9132, 0.2351, 0.6408], ["Al", 0.0054, 0.7948, 0.3939], ["Ta", 0.1102, 0.7655, 0.7618], ["O", 0.5691, 0.7188, 0.3553], ["H", 0.5213, 0.3045, 0.2322], ["H", 0.6701, 0.4142, 0.1975], ["H", 0.3759, 0.3359, 0.2466], ["H", 0.7676, 0.1207, 0.2472], ["H", 0.9169, 0.9655, 0.8946], ["H", 0.4891, 0.1971, 0.8501], ["H", 0.1741, 0.1646, 0.869], ["H", 0.4206, 0.7343, 0.8533]]}, "definitions": "The barrier for holes is the channel's valence edge less the insulator's, and that for electrons is the insulator's conduction edge less the channel's. By our own rule, the glass's valence edge passes over one filled level for every 20 anions, which in oxides usually puts it 0.2 to 0.7 eV under the highest, and with nitrogen can put it further. Its conduction edge passes over up to as many empty levels that are spread over fewer than ten atoms.", "run_times": ["r²SCAN and HSE06 on the channel in our DFT code, 2 runs (3 to 12 atoms): 8 to 30 s each on 16 vCPUs (AMD EPYC, Intel Xeon).", "melt, quench and vibrations of the glass with PET-MAD, 6 runs (110 atoms): 2,132 to 2,252 s each on 4 vCPUs (AMD EPYC).", "r²SCAN relaxation of the glass in our DFT code, 6 runs (110 atoms): 205 to 323 s each on 16 vCPUs (AMD EPYC, Intel Xeon).", "levels of the glass in our DFT code, once with HSE06 and twice with dielectric-dependent PBE0, 6 runs (110 atoms): 183 to 778 s each on 16 vCPUs (AMD EPYC, Intel Xeon).", "melt and quench of the film with PET-MAD, 16 runs (128 atoms): 789 to 2,928 s each on 4 vCPUs (AMD EPYC, Intel Xeon).", "relaxation of the sheet on the film with PET-MAD and D3, 16 runs (164 atoms): 311 to 569 s each on 4 vCPUs (AMD EPYC).", "r²SCAN+rVV10 relaxation of the stack in our DFT code, 16 runs (164 atoms): 71 to 203 s each on 16 vCPUs (AMD EPYC, Intel Xeon)."]}